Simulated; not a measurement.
{"formula": "La2Pt4AuSi3", "space_group": "P-4m2", "property": "relaxed structure and formation energy", "method": {"name": "r²SCAN", "program": "our DFT code", "known_error": "On alloys and other crystals with few anions or none in our tests, it missed measured formation enthalpies by 0.05 eV per atom and volumes by 1.5% on average. Its competing phases and elements may have used any of our builds. Put on one zero, their energies agreed within 0.13 meV per atom in nine of ten, but about one magnetic run in fifty ended in another state."}, "notes": ["A learned potential took the relaxation's first steps, and DFT finished it. No distortion of lower symmetry was looked for, except any that an order of spins or orbitals brings, so the crystal may be unstable against one.", "The values with spin–orbit coupling rest on a further run, with no atom moved. All the others leave it out. In our tests on six compounds, our DFT code and VASP differed by 0.01 eV per atom on average in the coupling's effect on the formation energy.", "The hull is built from a list of measured and predicted phases of these elements, in the same method. Most of those were relaxed by a learned potential and then loosely by DFT, which in a few left the potential's cell as it was.", "In our tests the cohesive energies of 22 transition metals missed by 0.4 eV per atom on average, and a compound carries its elements' errors in proportion.", "The states at the Fermi level are averaged over about 0.1 eV.", "A label such as Pt1 counts that element's sites, in the structure's order.", "The formation energy is relative to double hcp La, fcc Pt, fcc Au and diamond Si.", "Our list of phases has no other structure of this formula, so none was compared."], "structure": {"cell": {"a": 4.324, "c": 10.204}, "sites": [["La", "2g", 0, 0.5, 0.2552], ["Pt", "1a", 0, 0, 0], ["Pt", "1b", 0.5, 0.5, 0], ["Pt", "2g", 0, 0.5, 0.6501], ["Au", "1c", 0.5, 0.5, 0.5], ["Si", "1d", 0, 0, 0.5], ["Si", "2g", 0, 0.5, 0.8799]], "relaxed_in": "r²SCAN", "before_relaxation": {"source": "a calculated one from the Alexandria database", "space_group": "P-4m2", "cell": {"a": 4.341, "c": 10.258}, "sites": [["La", "2g", 0, 0.5, 0.2553], ["Pt", "1a", 0, 0, 0], ["Pt", "1b", 0.5, 0.5, 0], ["Pt", "2g", 0, 0.5, 0.6516], ["Au", "1c", 0.5, 0.5, 0.5], ["Si", "1d", 0, 0, 0.5], ["Si", "2g", 0, 0.5, 0.8807]]}}, "values": {"formation_energy_eV_per_atom": -1.035, "energy_above_hull_meV_per_atom": 87, "cohesive_energy_eV_per_atom": 5.84, "band_gap_eV": 0.0, "states_at_fermi_level_per_eV_per_atom": 0.42, "unenhanced_sommerfeld_coefficient_mJ_per_K2_per_mol_of_atoms": 0.99, "density_g_per_cm3": 11.66, "volume_Å3_per_atom": 19.08, "magnetic_order": "none", "formation_energy_with_spin_orbit_eV_per_atom": -1.02, "band_gap_with_spin_orbit_eV": 0.0, "states_at_fermi_level_with_spin_orbit_per_eV_per_atom": 0.45, "dimensions_of_bonding": 3, "is_polar": false, "nearest_neighbours_Å": {"Pt–Si": 2.34, "Pt–Au": 2.65, "La–Pt": 3.21}, "neighbours": {"La": "8 Pt (4 at 3.21 and 4 at 3.38 Å), 2 Au at 3.30 Å and 6 Si (2 at 3.30 and 4 at 3.35 Å) [1 more Si at 3.83 Å]", "Pt1 and Pt2": "4 Si at 2.48 Å, 4 Pt at 3.06 Å and 4 La at 3.38 Å", "Pt3": "3 Si (1 at 2.34 and 2 at 2.65 Å), 2 Au at 2.65 Å and 4 La at 3.21 Å", "Au": "4 Pt at 2.65 Å, 4 Si at 3.06 Å and 4 La at 3.30 Å [distorted cuboctahedron]", "Si1": "4 Pt at 2.65 Å, 4 Au at 3.06 Å and 4 La at 3.30 Å [distorted cuboctahedron]", "Si2": "5 Pt (1 at 2.34 and 4 at 2.48 Å) and 4 La at 3.35 Å [1 more La at 3.83 Å]"}, "shortest_distances_of_other_pairs_Å": {"Si–Si": 3.92}, "lowest_mixture_of_other_formulas": [{"formula": "LaPt2Si2", "space_group": "P4/nmm", "share_of_atoms": 0.5, "formation_energy_eV_per_atom": -1.189, "structure_is_from": "the Materials Project"}, {"formula": "LaPt2AuSi", "space_group": "P4/nmm", "share_of_atoms": 0.5, "formation_energy_eV_per_atom": -1.055, "structure_is_by_analogy": true}], "energy_above_that_mixture_meV_per_atom": 87}, "notes_on_the_results": {"notes": ["No lower state came from starting with parallel or opposed spins."]}, "run_times": {"relaxation_and_ground_state": ["The learned potential PET-MAD, first guess at the structure, which DFT may not use (10 atoms): 15 s on 4 vCPUs (Intel Xeon).", "Our DFT code, r²SCAN single point, 9 runs (10 atoms): from 9 s (192 k-points, light settings) to 28 s (486 k-points) on 4 vCPUs, summing to 2.4 min.", "Our DFT code, r²SCAN single point, 3 runs (20 atoms, spin-polarised, light settings): from 13 s (96 k-points) to 26 s (128 k-points) on 16 vCPUs (AMD EPYC), summing to 53 s.", "Our DFT code, r²SCAN relaxation (10 atoms, 196 k-points, 5 steps): 20 s on 4 vCPUs (AMD EPYC).", "Our DFT code, r²SCAN single point with band energies (10 atoms, 256 k-points, bands at 126 k-points): 17 s on 16 vCPUs (AMD EPYC).", "Our DFT code, r²SCAN single point with density of states (10 atoms, 147 k-points, 1,176-point k-mesh for the density of states): 25 s on 4 vCPUs (Intel Xeon).", "Our DFT code, r²SCAN+SOC single point with density of states (10 atoms, 147 k-points, 1,176-point k-mesh for the density of states): 32 s on 16 vCPUs (AMD EPYC).", "Together these used 41 vCPU-minutes."]}}